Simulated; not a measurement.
{"formula": "SrHfTe3", "space_group": "C2/m", "property": "band gap", "method": {"name": "HSE06, without phonons or spin–orbit coupling, but for the values that name the coupling", "program": "dft", "known_error": "In our tests on 150 semiconductors to which it gave 1 to 4 eV, HSE06 missed the measured gap by 0.3 eV on average, and was up to about 1 eV too narrow in ionic ones."}, "notes": ["The change that spin–orbit coupling makes to the gap is from HSE06 made self-consistent with it.", "In our tests on 16 gaps under 4 eV, HSE06 with the coupling was 0.2 eV narrower than measured on average, and it can be 1 eV narrower in an ionic crystal.", "Coordinates of k are in the reciprocal axes of the conventional cell."], "caution": "The crystal's structure or ground state is in some doubt; see the notes after the results.", "values": {"band_gap_eV": 1.32, "gap_type": "indirect", "valence_top_at": "Γ", "conduction_bottom_at": "zone-boundary point k = (0, 1, 0)", "least_direct_gap_eV": 1.82, "least_direct_gap_at": "zone-boundary point k = (0, 1, 0)", "band_gap_with_spin_orbit_eV": 1.01, "least_direct_gap_with_spin_orbit_eV": 1.64}, "structure": {"cell": {"a": 7.534, "b": 12.743, "c": 8.12, "beta": 111.05}, "sites": [["Sr", "2a", 0, 0, 0], ["Sr", "2d", 0, 0.5, 0.5], ["Hf", "4g", 0, 0.3341, 0], ["Te", "4i", 0.2754, 0, 0.7741], ["Te", "8j", 0.2232, 0.3124, 0.7745]], "relaxed_in": "r²SCAN+rVV10", "starting_structure": "a calculated one from the Alexandria database"}, "ground_state": {"method": "r²SCAN+rVV10", "program": "dft", "energy_above_hull_meV_per_atom": 97, "band_gap_eV": 0.98, "band_gap_with_spin_orbit_eV": 0.71, "magnetic_order": "none"}, "notes_on_the_results": {"notes": ["The remaining notes are on the crystal's structure and ground state.", "Another structure of this formula, one built by analogy with a form of SrHfS₃, in space group Pnma, lies 22 meV per atom below the crystal."]}, "run_times": {"this_property": ["HSE06 single point with band energies, 2 runs (10 atoms): 32 s (18 k-points, bands at 1 k-point) and 45 s (45 k-points, bands at 9 k-points) on 16 vCPUs (Intel Xeon).", "HSE06+SOC single point with band energies (10 atoms, 18 k-points, bands at 1 k-point): 2.3 min on 32 vCPUs (Intel Xeon).", "Together these used 95 vCPU-minutes."]}}